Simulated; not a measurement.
{"formula": "PdCuGa2", "space_group": "P4/mmm", "property": "orbital make-up of the electronic states", "method": {"name": "r²SCAN, with Löwdin's projections of the states", "program": "our DFT code", "known_error": "In our tests on 61 crystals, our DFT code and VASP agreed within 0.05 eV on a centre and 1 point on a share nine times in ten, but another choice of orbitals often changes a share by 10 to 60% of itself, and typically moves a centre by 0.1 eV, or by 0.3 for an early metal's d and 0.7 for a metal's p."}, "notes": ["Our DFT code projects the states on free atoms' orbitals, made orthogonal by Löwdin's method, and our own script averages over energy, so counts and shares are approximate.", "A shell's centre is the mean energy of the middle 80% of its filled states, over all its element's atoms, and its marks are the means around their 10% and 90% points. Its count includes its share of the bonds, so a formally empty shell has one too.", "Energies are from the Fermi level, and states are counted down to −12 eV, or −17 for Ga 4s and Ga 4p. A shell may have gaps between its marks, so its centre is a mean and needn't be a level. Weight in a distant band can pull a mark far out, and the centre too.", "Densities of states are of both spins, and are converged to about 5%, except beside narrow peaks and in dips. Those at the Fermi level are averaged over about 0.1 eV, so beside a steep edge they take in its tail.", "The rest of the states lies in shells that aren't named, such as most elements' outer s, or in no orbital, as between the atoms. Most metals' empty p shells aren't projected on, so their neighbours' counts and shares take in part of that weight."], "values": {"filled_shells": {"Pd 4d": {"electrons_per_atom": 9.3, "centre_eV": -3.89, "lower_mark_eV": -5.9, "upper_mark_eV": -2.1}, "Cu 3d": {"electrons_per_atom": 9.7, "centre_eV": -3.73, "lower_mark_eV": -4.9, "upper_mark_eV": -2.7}, "Ga 4s": {"electrons_per_atom": 1.1, "centre_eV": -7.36, "lower_mark_eV": -10.4, "upper_mark_eV": -1.4}, "Ga 4p": {"electrons_per_atom": 2.3, "centre_eV": -4.47, "lower_mark_eV": -8.9, "upper_mark_eV": -0.8}}, "states_at_the_fermi_level_per_eV_per_atom": 0.27, "mean_states_per_eV_per_atom_in_ranges_from_the_fermi_level": {"−1.5 to 0 eV": 0.35, "−0.3 to 0 eV": 0.27, "0 to 0.3 eV": 0.29, "0 to 1.5 eV": 0.26}, "shares_at_the_fermi_level_percent": {"Ga 4p": 47, "Ga 4s": 17, "Pd 4d": 14, "Cu 3d": 11, "the rest": 11}, "states_at_the_fermi_level_per_eV_per_atom_of_its_element": {"Pd 4d": 0.15, "Cu 3d": 0.12, "Ga 4s": 0.093, "Ga 4p": 0.26}}, "structure": {"cell": {"a": 3.115, "c": 5.749}, "sites": [["Pd", "1a", 0, 0, 0], ["Cu", "1b", 0, 0, 0.5], ["Ga", "2h", 0.5, 0.5, 0.2585]], "relaxed_in": "r²SCAN", "starting_structure": "a calculated one from the Alexandria database"}, "ground_state": {"method": "r²SCAN", "program": "our DFT code", "energy_above_hull_meV_per_atom": 98, "magnetic_order": "none"}, "notes_on_the_results": {"notes": ["Within 1.5 eV of the Fermi level the density of states, per eV and atom and averaged over about 0.1 eV, is highest (0.44) at −1.30 eV. Within 1.5 eV of the Fermi level it is lowest (0.16) at +0.55 eV."]}, "run_times": {"this_property": ["Our DFT code, r²SCAN single point with density of states (4 atoms, 726 k-points, 5,292-point k-mesh for the density of states): 30 s on 4 vCPUs (Intel Xeon)."]}}